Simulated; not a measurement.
{"formula": "MoRh2Ir", "space_group": "Cmcm", "property": "electric field gradients and quadrupole couplings", "method": {"name": "r²SCAN", "program": "dft", "known_error": "These runs use's own PAW data, which differ from the ground state's."}, "notes": ["The gradients are for atoms at rest. Vzz is the tensor's principal value of largest size. A coupling is the size of eQVzz/h, for the isotope's tabulated quadrupole moment Q (Stone, IAEA, INDC(NDS)-0833, 2021).", "Spin–orbit coupling is left out, which can move the gradients at and beside Ir. In our tests it moved some heavy elements' by next to nothing, and Bi's in Bi₂Se₃ by over half."], "caution": "Some of these results are doubtful; see the notes after them.", "structure": {"cell": {"a": 5.461, "b": 9.5, "c": 4.357}, "sites": [["Mo", "4c", 0, 0.1686, 0.25], ["Rh", "8g", 0.2494, 0.9181, 0.25], ["Ir", "4c", 0, 0.6668, 0.25]], "relaxed_in": "r²SCAN", "starting_structure": "a calculated one from the Open Quantum Materials Database"}, "values": {"sites": {"Mo": {"Vzz_1e21_V_per_m2": -2.37, "asymmetry": 0.57, "isotope": "95Mo", "quadrupole_coupling_size_MHz": 1.26, "highest_NQR_line_MHz": 0.358}, "Rh": {"Vzz_1e21_V_per_m2": 1.22, "asymmetry": 0.82}, "Ir": {"Vzz_1e21_V_per_m2": -3.95, "asymmetry": 0.43, "Vzz_axis": "along c", "isotope": "191Ir", "quadrupole_coupling_size_MHz": 78.0, "highest_NQR_line_MHz": 40.2}}}, "ground_state": {"method": "r²SCAN", "program": "dft", "energy_above_hull_meV_per_atom": 3, "magnetic_order": "none"}, "notes_on_the_results": {"notes": ["By Löwdin's projections in the DFT code, Ir's d orbitals hold 7.85 electrons, and dxy + dx²−y² − (dxz + dyz)/2 − dz² is +0.03, with z along the axis of Vzz. These counts move charge from anions to cations, so they compare only between sites with like neighbours, and to about 0.03 electron. A positive imbalance makes Vzz more positive, but uneven p orbitals, which aren't counted, often outweigh it.", "The gradient at Ir is less sure than the known error says.", "At Mo and Rh, a coarser mesh of k-points may change the gradient by up to a quarter, or by 0.04 × 10²¹ V/m² where it is small.", "Where the asymmetry is near 1, Vzz's sign and axis say little."]}, "run_times": {"this_property": ["r²SCAN single point with electric field gradients (8 atoms, 3,510 k-points): 2.6 min on 4 vCPUs (Intel Xeon).", "r²SCAN single point with electric field gradients on a coarser k-mesh as a check (8 atoms, 1,728 k-points): 41 s on 4 vCPUs (Intel Xeon).", "r²SCAN single point (8 atoms, 864 k-points): 61 s on 4 vCPUs (Intel Xeon).", "Together these used 17 vCPU-minutes."]}}